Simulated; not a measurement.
{"formula": "Ba3Cr2O7", "space_group": "P-1", "property": "refractive index and optical absorption", "method": {"name": "r²SCAN+U by independent particles, moved to HSE06's gap, without excitons, local fields, phonons or spin–orbit coupling", "program": "dft"}, "notes": ["Those differ slightly, which adds to the error of any difference between the runs, and can by itself fail a check.", "HSE06 can hold up moments and open a false gap in a compound that is really a metal, as many with one d electron or a mixed valence are.", "The remaining notes are on the crystal's structure and ground state.", "r²SCAN+U can choose the wrong magnetic order, or give one to a crystal that really has none.", "With a U, an order of the d orbitals can distort a crystal far more than it really does."], "caution": "Some of these results are doubtful; see the notes after them.", "values": {"refractive_index_at_589_nm": null, "onset_of_direct_absorption_at_1_per_μm_eV": null}, "structure": {"cell": {"a": 4.022, "b": 7.926, "c": 10.769, "alpha": 100.82, "beta": 100.67, "gamma": 90.12}, "sites": [["Ba", "2i", 0.317, 0.1615, 0.6383], ["Ba", "2i", 0.3184, 0.6621, 0.6377], ["Ba", "2i", 0.4989, 0.2574, 0.9994], ["Cr", "2i", 0.0966, 0.5377, 0.1901], ["Cr", "2i", 0.105, 0.0358, 0.1832], ["O", "1a", 0, 0, 0], ["O", "1c", 0, 0.5, 0], ["O", "2i", 0.0927, 0.3047, 0.1862], ["O", "2i", 0.0946, 0.7981, 0.186], ["O", "2i", 0.1764, 0.0939, 0.3627], ["O", "2i", 0.1849, 0.5974, 0.3694], ["O", "2i", 0.4039, 0.4553, 0.8085], ["O", "2i", 0.4181, 0.9558, 0.8149]], "relaxed_in": "r²SCAN+U (U = 1 eV on Cr)", "starting_structure": "a guess, made by putting other elements into a structure that a learned potential had relaxed, and scaling its cell"}, "ground_state": {"method": "r²SCAN+U", "program": "dft", "energy_above_hull_meV_per_atom": 89, "magnetic_order": "antiferromagnetic"}, "notes_on_the_results": {"notes": ["The DFT code lacked the memory to interpolate this spectrum, and summed it over its coarse mesh of k-points alone, so its values can be far off.", "The DFT code lacked the memory to interpolate between k-points, and summed over this coarse mesh's own, so these values can be far off. So none of the figures in these notes is given as a value.", "Optical spectrum by independent particles, in the DFT code with r²SCAN+U, without excitons, local fields, phonons or spin–orbit coupling. Every transition is moved up by 1.77 eV, which makes the least direct gap 2.09 eV, as in HSE06. The band gap in HSE06 is 2.06 eV, and without phonons nothing is absorbed between the two.", "The transition across r²SCAN+U's least direct gap is forbidden or nearly so: its Kane energy 2|p|²/m is under 0.01 eV. The first one at that point whose mean Kane energy is 1 eV or more lies 2.66 eV higher. But absorption is strong just above that gap, from transitions at other k-points, so this one doesn't describe the edge, which is given no Kane energy.", "Averaged over polarisations, absorption reaches 1 per μm (10⁴ cm⁻¹) at 2.09 eV, which is 0.02 eV above the band gap of 2.06 eV, and 10 per μm at 2.11 eV. At 589 nm (2.10 eV) it is 8.8 per μm.", "The polarisations' onsets lie close together: their spread, from where one reaches 1 per μm to where all do, is 0.02 eV.", "Up to 9 eV, the mean ε₂ has 5 peaks, of which the lowest in energy and the most prominent are 15 at 2.3 eV, 2.4 at 3.4 eV, 4.9 at 5.5 eV and 5.0 at 7.7 eV.", "With the ions held, the mean permittivity is 6.45 in the static limit, for a long-wave index of 2.54 and a birefringence of 0.781. At 589 nm the mean refractive index is 4.11 (2.74 at 33° from b, 3.16 at 33° from a and 5.78 nearly perpendicular to the ab plane), with a birefringence of 3.046. That photon's energy lies above the direct gap, so the index there is the real part of a complex one, and can change fast with the wavelength. The mean index doesn't rise from 656 nm to 486, where it is 3.16 and 0.22, so it has no Abbe number.", "Sunlight (AM1.5G) offers 13.2 mA/cm² above the band gap of 2.06 eV, of which a film 500 nm thick on a mirror, with no reflection at its front, absorbs 12.7. With only the radiative loss of a perfect absorber with that gap, the film's efficiency would be 20.6%.", "The shift exceeds the gap that it corrects, so the strength of the absorption near the edge is uncertain. In a magnet one shift for all transitions is crude, and those within an ion's own shell, which colour many such crystals, are missing.", "The remaining notes are on the crystal's structure and ground state.", "The crystal's relaxation began in space group I4/mmm with 12 atoms in the primitive cell, and didn't keep that symmetry.", "The pattern of the opposed spins is in doubt, since the order that was lowest in rougher runs seems to lack a change of structure by which the ground state gained.", "Against the structure on which the magnetic orders were first compared, the lowest one's relaxation strains the crystal by up to 1.5% and shifts atoms by up to 0.10 Å.", "In our tests on oxides of tetravalent or pentavalent Cr, so narrow a gap in r²SCAN with a U was typically a quarter of HSE06's. So it may be several times too narrow, though the only one that we could set against measurement was too wide."], "on_the_method": {"known_error": "Our tests don't cover a spectrum that fails its checks."}}, "run_times": {"this_property": ["HSE06 single point with band energies (48 atoms, 18 k-points, bands at 7 k-points, spin-polarised): 2.6 min on 32 vCPUs (AMD EPYC).", "PBEsol+U single point, 5 runs (48 atoms, 4 k-points, spin-polarised): 29 to 60 s each on 4 vCPUs (AMD EPYC), summing to 3.5 min.", "PBEsol+U search for the lowest filling of the orbitals (48 atoms, 4 k-points, spin-polarised, light settings): 11 min on 4 vCPUs (AMD EPYC).", "PBEsol+U single point, 2 runs (48 atoms, 4 k-points, spin-polarised): 60 s to 4.9 min each on 4 vCPUs (AMD EPYC).", "HSE06 single point with band energies (48 atoms, 18 k-points, bands at 7 k-points, spin-polarised): 77 min on 32 vCPUs (AMD EPYC).", "r²SCAN+U single point with independent-particle optics, 2 runs (48 atoms, 240 k-points, spin-polarised): 9.7 min (1 k-point for the optics, 155 empty bands) and 67 min (242 empty bands) on 32 vCPUs (AMD EPYC).", "Together these used 84 vCPU-hours."]}}